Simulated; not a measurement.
{"formula": "RbBa3BiO6", "space_group": "R-3c", "property": "spin–orbit splittings at the band edges", "method": {"name": "r²SCAN with spin–orbit coupling", "program": "dft", "known_error": "In our tests on 11 semiconductors with no atom heavier than tellurium, r²SCAN's split-off energies were typically 5% under the measured ones (in Carrier and Wei, arXiv:cond-mat/0403409), while its gaps are usually too narrow, and its spin splittings have had only one test against measurement (Sakano et al., arXiv:1205.3005)."}, "notes": ["The bands, and so the gap, were made self-consistent with spin–orbit coupling, with no atom moved.", "The crystal has an inversion, which with time reversal keeps every level twofold, so no band's spins are split.", "Coordinates of k are in the reciprocal axes of the conventional cell.", "The remaining notes are on the crystal's structure and ground state.", "The gap in r²SCAN is typically 20 to 30% too narrow, by our tests."], "values": {"r²SCAN_gap_without_the_coupling_eV": 2.14, "r²SCAN_gap_with_the_coupling_eV": 2.17, "valence_top_at": "zone-boundary point k = (0, 0.5, 1)", "conduction_bottom_at": "Γ", "valence_spin_splitting_meV": 0, "valence_spin_splitting_coefficient_α_eV_Å": 0, "conduction_spin_splitting_meV": 0, "conduction_spin_splitting_coefficient_α_eV_Å": 0}, "structure": {"cell": {"a": 10.344, "c": 13.22}, "sites": [["Rb", "6a", 0, 0, 0.25], ["Ba", "18e", 0.3548, 0, 0.25], ["Bi", "6b", 0, 0, 0], ["O", "36f", 0.0241, 0.1833, 0.4093]], "relaxed_in": "r²SCAN", "starting_structure": "a guess, made by putting other elements into another crystal's structure, and relaxing or resizing it with learned potentials"}, "ground_state": {"method": "r²SCAN", "program": "dft", "energy_above_hull_meV_per_atom": 0, "magnetic_order": "none"}, "notes_on_the_results": {"notes": ["Without the coupling, neither edge is a threefold level that lies clear of the other bands, so no split-off energy is given."]}, "run_times": {"this_property": ["r²SCAN+SOC single point with band energies (22 atoms, 3×3×3 k-mesh, with a search for the band edges over many further k-points): 35 s on 16 vCPUs (Intel Xeon)."]}}